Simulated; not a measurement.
{"material": "amorphous SiO₂/largely crystalline HfO₂ with an oxide layer of 75% B and 25% Sn", "family": "dipole layers between amorphous silica and largely crystalline hafnia", "design": {"dopant": "Sn", "codopant": "B", "share": 75}, "added_cations_1e14_per_cm2": {"B": 5.44, "Sn": 1.81}, "method": "Learned potentials made this structure. NEP89 quenched the two films, and PET-MAD relaxed them, and then, with every mass set to 25 u, melted the middle of the stack at 5000 K, held it at 3200 K for 4.5 ps, cooled it to 1400 K in 9 ps and then to 100 K, and relaxed it. r²SCAN at 500 eV (PAW, Γ point, dipole correction) then relaxed it for up to 12 steps, towards 0.12 eV/Å. Atoms tagged 0 stayed where the potentials put them, and those tagged 2 moved as one body. The undoped stacks' and crystalline oxides' values were calculated beforehand in the DFT code, with the same PAW files. A threshold shift is the vacuum step of a blank, which is the same stack with a layer of HfO₂, less this stack's.", "check_against_measurements": "This method missed its check: for six elements, differences between mean shifts were 0.32 V off, where 0.25 was allowed and predicting no change gives 0.44. That supports a large change's direction, and not its size. The other quantities are unchecked. No measured shift was compared for B. No measured shift was compared for Sn.", "limits": "There is no silicon channel, gate metal or fixed charge, and the layer was put at the interface by hand. The potentials have no explicit long-range electrostatics. PET-MAD's energies favour large dipoles more than r²SCAN's do, so it probably exaggerates differences between layers. The slab's free faces can set its gap. The melt's height is fixed by an assumed volume for each oxide, which the added thickness mostly repeats.", "note": "This is one small glass. Its step scatters from glass to glass by 0.6 to 1.2 V, depending on the layer, so only the mean of many is a prediction. A state's shares are as the DFT code divides it among the atoms, and another division would give other shares.", "zero_of_the_shifts": "The blank only adds HfO₂ to HfO₂, which should shift nothing, yet its vacuum step lies 0.26 ± 0.05 V from that of the stack with no layer, for an unknown cause. So the zero of these shifts is unsure by about that much, and those from the blank were mostly more negative than the measured ones. This layer's mean shift is negative from the blank and positive from the stack with no layer, so the calculation doesn't show which way it moves a threshold.", "threshold_shift_of_all_cells_V": {"mean": -0.013, "standard_error": 0.08, "cells": 111, "mean_from_the_stack_with_no_layer": 0.24}, "r2SCAN": {"vacuum_step_hafnia_less_silica_eV": 0.52, "slab_gap_eV": 2.236, "highest_filled_state_shares": {"O": 0.96, "Si": 0.0, "Hf": 0.04, "Sn": 0.0, "B": 0.0}, "lowest_empty_state_shares": {"O": 0.55, "Si": 0.0, "Hf": 0.15, "Sn": 0.29, "B": 0.0}, "threshold_shift_V": -2.381, "largest_force_left_eV_per_angstrom": 0.449, "dopants": {"B": {"effective_coordination_number": 3.05, "oxygen_bond_angstrom": 1.391, "share_of_its_oxygens_on_Si": 0.06, "share_of_its_oxygens_on_Hf": 0.88}, "Sn": {"effective_coordination_number": 4.15, "oxygen_bond_angstrom": 1.982, "share_of_its_oxygens_on_Si": 0.0, "share_of_its_oxygens_on_Hf": 1.0}}, "Si_O_Si_bridges": 47, "oxygens_on_one_Si": 2, "O_O_bonds": 0}, "structure_from_the_learned_potentials": {"cell_angstrom": [10.5, 10.5, 29.0], "elements": "O O O O Si O Si O O O O O Si O O Si Si Si O Si Si O O O Si O Si O O Si O O O Si O O O O O Si Si O O Si O O O O O Si Si O O O O O O Si Si O Si O O O Si Si O O Si O O Si O Hf Hf O O O O O O O O O O O O Hf O O Hf Hf O O O Hf Hf O O Hf O Hf Hf O Hf Hf Hf Hf O O Hf O Hf O O O O O O O O O O Hf O O O O Hf Hf Hf Hf O O O O Hf O Hf O O Hf O O O O Sn O B B B O O Sn O O O B O O B O O B O", "tags": "010011110010000101000110111100010010000011101100100010111111000110101101212112222211122112221222111211121121112222121111211121222112122222212111111111111111111111111", "positions_angstrom": [[7.958, 3.794, 7.689], [6.131, 8.436, 10.052], [5.118, 6.359, 5.388], [9.864, 5.05, 6.138], [2.83, 9.84, 9.564], [0.815, 2.966, 9.864], [3.474, 4.075, 10.952], [6.215, 9.961, 12.101], [9.252, 0.925, 7.84], [0.346, 1.408, 5.707], [4.886, 3.789, 11.651], [6.62, 9.999, 7.702], [1.799, 3.466, 8.651], [5.679, 4.941, 7.477], [5.818, 0.955, 5.529], [1.207, 8.277, 11.565], [1.825, 1.175, 6.384], [5.958, 8.403, 11.664], [1.164, 7.209, 6.595], [4.845, 2.131, 6.08], [5.746, 4.946, 5.845], [6.516, 3.505, 9.726], [6.848, 2.11, 11.954], [1.703, 10.051, 6.39], [1.573, 1.983, 10.929], [4.541, 7.786, 12.142], [8.007, 6.207, 11.693], [7.287, 4.753, 11.872], [5.318, 7.782, 7.718], [0.31, 5.913, 7.169], [3.46, 8.271, 6.043], [2.55, 2.997, 11.739], [8.858, 8.914, 8.869], [5.643, 9.071, 8.651], [2.507, 8.995, 10.906], [2.117, 8.838, 8.469], [7.311, 4.863, 5.38], [4.976, 3.59, 5.328], [1.847, 2.175, 7.672], [2.095, 8.552, 6.87], [9.455, 7.502, 9.435], [4.542, 7.741, 15.4], [7.604, 0.492, 10.018], [9.296, 1.217, 6.21], [9.345, 5.989, 12.555], [3.249, 3.786, 9.355], [4.357, 10.012, 8.969], [9.771, 6.56, 8.195], [8.308, 6.642, 10.189], [6.4, 3.652, 8.161], [5.002, 7.804, 6.118], [8.697, 2.614, 5.634], [0.238, 7.654, 10.424], [8.28, 0.032, 5.661], [0.307, 9.316, 12.423], [8.669, 0.34, 12.444], [3.214, 5.658, 11.147], [8.91, 0.017, 9.138], [7.289, 0.592, 11.618], [1.903, 7.277, 12.631], [6.719, 10.214, 6.065], [3.318, 1.574, 5.807], [5.481, 2.404, 7.59], [10.126, 0.151, 10.219], [10.154, 0.169, 11.851], [8.514, 4.124, 6.192], [2.361, 0.838, 10.043], [6.064, 8.851, 5.44], [6.41, 3.524, 11.308], [7.063, 7.39, 12.314], [1.253, 4.799, 7.902], [3.393, 6.666, 12.408], [6.348, 2.469, 21.848], [1.042, 9.44, 19.397], [7.813, 2.467, 23.241], [9.632, 6.973, 15.121], [10.311, 4.151, 19.961], [1.095, 5.97, 21.851], [1.096, 9.474, 21.848], [1.098, 2.473, 21.858], [9.071, 9.483, 21.65], [3.859, 7.723, 23.607], [7.815, 4.865, 19.064], [8.736, 1.648, 16.5], [4.863, 9.674, 17.561], [6.665, 4.215, 23.67], [3.822, 9.484, 21.652], [0.019, 2.63, 15.973], [1.896, 3.312, 19.236], [3.858, 4.221, 23.618], [5.235, 7.718, 22.141], [7.818, 5.966, 23.24], [5.307, 4.222, 19.872], [1.42, 7.722, 23.66], [9.074, 2.47, 21.659], [5.229, 0.72, 22.14], [6.074, 6.564, 15.7], [5.686, 1.993, 14.758], [2.361, 6.041, 15.569], [10.479, 0.723, 22.143], [5.049, 0.827, 20.033], [6.201, 6.184, 19.463], [4.314, 9.548, 19.426], [6.671, 7.718, 23.666], [0.691, 6.568, 16.449], [4.298, 2.684, 16.014], [7.818, 9.471, 23.237], [3.372, 2.111, 19.657], [10.362, 0.518, 19.918], [2.56, 0.313, 19.61], [2.568, 5.97, 23.237], [6.345, 9.469, 21.851], [2.566, 2.471, 23.245], [9.105, 4.222, 23.614], [5.851, 6.358, 17.574], [1.414, 0.72, 23.669], [0.667, 5.742, 18.163], [9.104, 3.049, 14.4], [9.259, 7.342, 17.701], [7.85, 7.385, 19.502], [9.105, 0.719, 23.615], [2.662, 8.574, 18.396], [0.236, 9.996, 17.601], [9.61, 6.033, 19.41], [6.662, 0.72, 23.666], [7.278, 4.939, 14.977], [3.856, 0.723, 23.614], [1.417, 4.224, 23.672], [10.483, 7.723, 22.138], [9.074, 0.677, 18.384], [3.429, 8.947, 16.467], [10.482, 4.219, 22.146], [0.115, 7.757, 20.024], [9.072, 5.972, 21.654], [9.11, 7.724, 23.607], [3.825, 5.968, 21.654], [2.567, 9.474, 23.235], [3.823, 2.475, 21.659], [5.23, 4.216, 22.145], [7.634, 1.59, 19.278], [6.346, 5.966, 21.855], [9.134, 5.147, 14.305], [5.144, 7.785, 20.013], [8.156, 9.439, 18.317], [4.108, 2.24, 17.855], [7.508, 7.894, 15.451], [7.372, 2.705, 15.395], [10.472, 2.77, 17.965], [3.433, 5.51, 14.974], [0.29, 9.606, 16.189], [0.58, 3.457, 19.054], [0.643, 1.415, 12.135], [2.128, 2.398, 15.531], [6.72, 3.186, 18.931], [1.309, 8.589, 16.019], [3.817, 5.756, 13.672], [0.743, 0.536, 15.52], [8.396, 8.132, 18.449], [3.193, 0.305, 15.58], [0.086, 4.651, 15.646], [8.854, 8.12, 15.443], [6.273, 3.238, 16.983], [9.493, 9.302, 15.642], [2.046, 0.993, 15.499], [4.31, 4.676, 15.649]]}, "structure_after_r2SCAN": {"cell_angstrom": [10.5, 10.5, 29.0], "elements": "O O O O Si O Si O O O O O Si O O Si Si Si O Si Si O O O Si O Si O O Si O O O Si O O O O O Si Si O O Si O O O O O Si Si O O O O O O Si Si O Si O O O Si Si O O Si O O Si O Hf Hf O O O O O O O O O O O O Hf O O Hf Hf O O O Hf Hf O O Hf O Hf Hf O Hf Hf Hf Hf O O Hf O Hf O O O O O O O O O O Hf O O O O Hf Hf Hf Hf O O O O Hf O Hf O O Hf O O O O Sn O B B B O O Sn O O O B O O B O O B O", "tags": "010011110010000101000110111100010010000011101100100010111111000110101101212112222211122112221222111211121121112222121111211121222112122222212111111111111111111111111", "positions_angstrom": [[7.958, 3.794, 7.689], [6.124, 8.443, 10.054], [5.118, 6.359, 5.388], [9.864, 5.05, 6.138], [2.832, 9.838, 9.567], [0.854, 2.972, 9.888], [3.498, 4.127, 10.979], [6.236, 9.969, 12.1], [9.252, 0.925, 7.84], [0.346, 1.408, 5.707], [4.958, 4.014, 11.634], [6.62, 9.999, 7.702], [1.799, 3.466, 8.651], [5.679, 4.941, 7.477], [5.818, 0.955, 5.529], [1.173, 8.308, 11.568], [1.825, 1.175, 6.384], [5.949, 8.414, 11.674], [1.164, 7.209, 6.595], [4.845, 2.131, 6.08], [5.746, 4.946, 5.845], [6.53, 3.552, 9.726], [6.752, 2.128, 11.909], [1.703, 10.051, 6.39], [1.634, 1.981, 10.934], [4.506, 7.83, 12.114], [8.071, 6.254, 11.766], [7.446, 4.755, 11.894], [5.318, 7.782, 7.718], [0.31, 5.913, 7.169], [3.46, 8.271, 6.043], [2.671, 2.945, 11.726], [8.858, 8.914, 8.869], [5.643, 9.071, 8.651], [2.476, 9.021, 10.914], [2.117, 8.838, 8.469], [7.311, 4.863, 5.38], [4.976, 3.59, 5.328], [1.847, 2.175, 7.672], [2.095, 8.552, 6.87], [9.448, 7.499, 9.445], [5.441, 8.547, 15.432], [7.597, 0.497, 10.012], [9.296, 1.217, 6.21], [9.468, 6.278, 12.545], [3.234, 3.866, 9.372], [4.357, 10.012, 8.969], [9.771, 6.56, 8.195], [8.313, 6.66, 10.225], [6.4, 3.652, 8.161], [5.002, 7.804, 6.118], [8.697, 2.614, 5.634], [0.256, 7.673, 10.394], [8.28, 0.032, 5.661], [0.242, 9.337, 12.4], [8.674, 0.459, 12.421], [3.1, 5.655, 11.327], [8.904, 0.019, 9.145], [7.27, 0.634, 11.615], [1.853, 7.341, 12.683], [6.719, 10.214, 6.065], [3.318, 1.574, 5.807], [5.481, 2.404, 7.59], [10.126, 0.179, 10.207], [10.152, 0.223, 11.839], [8.514, 4.124, 6.192], [2.385, 0.846, 10.01], [6.064, 8.851, 5.44], [6.466, 3.603, 11.32], [7.04, 7.396, 12.334], [1.253, 4.799, 7.902], [3.371, 6.732, 12.519], [7.258, 3.3, 22.036], [1.933, 10.266, 19.579], [8.723, 3.298, 23.429], [10.492, 7.83, 15.176], [11.237, 4.978, 20.157], [2.005, 6.801, 22.039], [2.006, 10.305, 22.036], [2.008, 3.304, 22.046], [9.981, 10.314, 21.838], [4.769, 8.554, 23.795], [8.686, 5.669, 19.252], [9.662, 2.488, 16.654], [5.761, 10.395, 17.713], [7.576, 5.046, 23.858], [4.732, 10.315, 21.839], [0.932, 3.504, 16.157], [2.804, 4.119, 19.364], [4.768, 5.052, 23.806], [6.145, 8.549, 22.329], [8.728, 6.798, 23.428], [6.177, 5.091, 20.076], [2.331, 8.553, 23.848], [9.984, 3.302, 21.846], [6.139, 1.551, 22.328], [6.947, 7.405, 15.894], [6.588, 2.844, 14.943], [3.334, 7.012, 16.029], [11.39, 1.554, 22.331], [5.937, 1.64, 20.204], [7.091, 7.024, 19.658], [5.206, 10.362, 19.591], [7.581, 8.549, 23.854], [1.483, 7.4, 16.647], [5.226, 3.532, 16.235], [8.728, 10.302, 23.425], [4.273, 2.941, 19.874], [11.255, 1.35, 20.086], [3.462, 1.151, 19.756], [3.478, 6.801, 23.425], [7.255, 10.3, 22.039], [3.476, 3.302, 23.433], [10.015, 5.053, 23.802], [6.708, 7.223, 17.765], [2.324, 1.551, 23.857], [1.48, 6.487, 18.31], [9.993, 3.904, 14.571], [10.155, 8.17, 17.834], [8.753, 8.202, 19.646], [10.015, 1.55, 23.803], [3.541, 9.391, 18.574], [1.113, 10.819, 17.775], [10.482, 6.839, 19.608], [7.572, 1.551, 23.854], [8.196, 5.813, 15.174], [4.766, 1.554, 23.802], [2.327, 5.055, 23.86], [11.393, 8.554, 22.326], [9.97, 1.514, 18.572], [4.317, 9.676, 16.631], [11.392, 5.05, 22.334], [1.013, 8.571, 20.19], [9.982, 6.804, 21.842], [10.02, 8.555, 23.795], [4.735, 6.798, 21.842], [3.477, 10.305, 23.423], [4.733, 3.306, 21.847], [6.14, 5.047, 22.333], [8.48, 2.446, 19.347], [7.256, 6.797, 22.043], [9.98, 6.003, 14.413], [6.051, 8.626, 20.199], [9.066, 10.269, 18.491], [5.179, 3.214, 18.128], [8.378, 8.754, 15.589], [8.295, 3.516, 15.578], [11.348, 3.631, 18.135], [4.089, 6.223, 15.235], [1.172, 10.443, 16.37], [1.487, 4.307, 19.218], [0.692, 1.421, 12.12], [3.07, 3.25, 15.797], [7.514, 4.028, 19.079], [2.181, 9.436, 16.175], [3.803, 6.013, 13.88], [1.658, 1.41, 15.726], [9.302, 8.96, 18.599], [4.102, 1.139, 15.916], [1.024, 5.516, 15.732], [9.722, 8.978, 15.561], [7.208, 4.169, 17.102], [10.378, 10.15, 15.792], [2.966, 1.841, 15.778], [5.181, 5.523, 15.73]]}, "run_times": ["melt and quench of 2 cells with the learned potential PET-MAD, 64 runs (165 atoms): 3,891 to 7,274 s each on 4 vCPUs (AMD EPYC).", "r²SCAN relaxation, 127 runs (165 atoms): 132 to 909 s each on 16 vCPUs (AMD EPYC, Intel Xeon).", "HSE06 single point, 4 runs (165 atoms): 714 to 772 s each on 16 vCPUs (Intel Xeon)."]}